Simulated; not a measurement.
{"material": "amorphous SiO₂/largely crystalline HfO₂ with an oxide layer of 75% Sm and 25% Ga", "family": "dipole layers between amorphous silica and largely crystalline hafnia", "design": {"dopant": "Sm", "codopant": "Ga", "share": 25}, "added_cations_1e14_per_cm2": {"Ga": 1.81, "Sm": 5.44}, "method": "Learned potentials made this structure. NEP89 quenched the two films, and PET-MAD relaxed them, and then, with every mass set to 25 u, melted the middle of the stack at 5000 K, held it at 3200 K for 4.5 ps, cooled it to 1400 K in 9 ps and then to 100 K, and relaxed it. r²SCAN in our DFT code at 500 eV (PAW, Γ point, dipole correction) then relaxed it for up to 12 steps, towards 0.12 eV/Å. Atoms tagged 0 stayed where the potentials put them, and those tagged 2 moved as one body. The undoped stacks' and crystalline oxides' values were calculated beforehand in our DFT code, with the same PAW files. A threshold shift is the vacuum step of a blank, which is the same stack with a layer of HfO₂, less this stack's. The learned potential is poor for open 4f shells, so it melted Y in place of Sm, and only the DFT relaxation tells the two apart. There Sm is trivalent, with its 4f electrons held in the core, so their levels are left out of the gap.", "check_against_measurements": "This method missed its check: for six elements, differences between mean shifts were 0.32 V off, where 0.25 was allowed and predicting no change gives 0.44. That supports a large change's direction, and not its size. The other quantities are unchecked. No measured shift was compared for Ga. No measured shift was compared for Sm.", "limits": "There is no silicon channel, gate metal or fixed charge, and the layer was put at the interface by hand. The potentials have no explicit long-range electrostatics. PET-MAD's energies favour large dipoles more than r²SCAN's do, so it probably exaggerates differences between layers. The slab's free faces can set its gap. The melt's height is fixed by an assumed volume for each oxide, which the added thickness mostly repeats.", "note": "This is one small glass. Its step scatters from glass to glass by 0.6 to 1.2 V, depending on the layer, so only the mean of many is a prediction. A state's shares are as our DFT code divides it among the atoms, and another division would give other shares.", "caution": "Some of these results are doubtful; see the notes after them.", "zero_of_the_shifts": "The blank only adds HfO₂ to HfO₂, which should shift nothing, yet its vacuum step lies 0.26 ± 0.05 V from that of the stack with no layer, for an unknown cause. So the zero of these shifts is unsure by about that much, and those from the blank were mostly more negative than the measured ones.", "threshold_shift_of_all_cells_V": {"mean": -0.354, "standard_error": 0.072, "cells": 126, "mean_from_the_stack_with_no_layer": -0.102}, "left_out_of_the_mean_because": "the gap was under 0.2 eV", "r2SCAN": {"vacuum_step_hafnia_less_silica_eV": -3.542, "slab_gap_eV": 0.04, "highest_filled_state_shares": {"Si": 0.04, "O": 0.96, "Hf": 0.0, "Sm": 0.0, "Ga": 0.0}, "lowest_empty_state_shares": {"Si": 0.0, "O": 0.43, "Hf": 0.55, "Sm": 0.01, "Ga": 0.01}, "threshold_shift_V": 1.689, "largest_force_left_eV_per_angstrom": 0.322, "dopants": {"Ga": {"effective_coordination_number": 3.98, "oxygen_bond_angstrom": 1.867, "share_of_its_oxygens_on_Si": 0.38, "share_of_its_oxygens_on_Hf": 0.62}, "Sm": {"effective_coordination_number": 5.7, "oxygen_bond_angstrom": 2.348, "share_of_its_oxygens_on_Si": 0.41, "share_of_its_oxygens_on_Hf": 0.72}}, "Si_O_Si_bridges": 41, "oxygens_on_one_Si": 14, "O_O_bonds": 0}, "structure_from_the_learned_potentials": {"cell_angstrom": [10.5, 10.5, 29.0], "elements": "Si Si Si O O O O O Si O O O O O O O O O Si O Si O O O Si O O O O O Si O Si O O Si Si O Si Si Si O O O Si O O O Si O O Si O Si Si O O O O O O O O Si O O O Si Si O Si Si Hf O O Hf Hf O Hf O O O O O O Hf O Hf O Hf Hf O O Hf Hf O O O O Hf O O Hf O O O O Hf Hf Hf O Hf O O O O O Hf O O O O O Hf O Hf Hf O Hf O O O Hf O Hf O O O O O Hf O O O O O Sm O Sm O O Ga O Ga O O O Sm O O Sm Sm O Sm", "tags": "10100011001001011011010010101011010110001111011001101101000110010101100012212221222112122222121212221112112111221111212111212122111122222121112111111111111111111111", "positions_angstrom": [[5.552, 9.452, 10.866], [5.356, 6.507, 5.8], [5.526, 1.684, 9.182], [4.18, 5.397, 5.639], [1.628, 4.806, 5.567], [1.114, 8.47, 7.734], [5.295, 2.741, 10.43], [4.757, 4.154, 12.551], [8.049, 5.33, 6.012], [6.78, 2.412, 8.464], [3.04, 3.037, 15.332], [6.089, 2.103, 5.948], [2.906, 4.525, 7.863], [7.666, 8.73, 18.362], [0.042, 10.028, 5.935], [9.436, 9.93, 12.191], [2.66, 5.863, 12.725], [6.75, 5.894, 5.206], [2.81, 5.583, 9.095], [6.848, 9.238, 11.898], [1.043, 8.726, 6.142], [5.354, 8.211, 9.802], [2.514, 9.02, 5.582], [9.442, 9.755, 8.268], [0.444, 10.127, 11.602], [4.476, 9.098, 7.486], [4.236, 9.663, 11.866], [7.927, 3.803, 6.52], [2.664, 0.651, 13.685], [8.487, 1.21, 6.717], [10.49, 5.099, 10.599], [7.002, 2.621, 12.592], [0.017, 8.71, 8.892], [10.053, 5.908, 11.913], [3.513, 2.834, 5.926], [3.369, 1.486, 14.905], [0.913, 2.752, 12.138], [0.571, 7.324, 5.481], [4.574, 1.642, 6.299], [4.758, 7.742, 8.32], [6.024, 3.595, 11.631], [0.789, 1.2, 11.718], [5.783, 0.279, 9.972], [7.053, 4.802, 11.427], [0.358, 5.767, 5.92], [10.38, 3.531, 11.14], [0.63, 9.446, 10.173], [5.62, 6.753, 7.382], [9.351, 6.058, 8.446], [1.355, 5.554, 9.865], [9.225, 4.947, 9.571], [4.083, 9.208, 5.905], [3.746, 5.154, 10.364], [9.624, 7.476, 14.844], [9.804, 0.37, 7.139], [9.689, 7.396, 9.292], [4.896, 7.964, 5.18], [0.142, 5.61, 7.541], [4.504, 1.344, 7.904], [7.625, 0.117, 14.102], [9.504, 8.153, 16.37], [0.369, 1.413, 7.844], [4.37, 0.25, 5.481], [3.356, 4.68, 11.882], [9.456, 5.36, 5.185], [3.296, 8.61, 14.187], [3.315, 7.041, 8.486], [3.052, 9.689, 12.985], [8.069, 9.522, 12.942], [8.207, 6.273, 7.332], [3.06, 4.377, 6.24], [7.349, 2.369, 6.928], [2.956, 7.406, 18.605], [9.936, 5.069, 23.763], [6.439, 7.876, 23.819], [8.363, 10.138, 19.781], [1.189, 9.027, 23.388], [9.938, 10.319, 23.764], [8.186, 3.776, 23.392], [9.616, 3.526, 16.103], [1.188, 7.557, 21.997], [1.186, 5.032, 21.805], [2.936, 5.069, 23.759], [0.691, 7.769, 14.559], [2.944, 6.188, 20.195], [2.938, 1.193, 22.289], [1.006, 0.916, 18.138], [8.189, 9.026, 23.392], [6.434, 2.626, 23.82], [6.436, 1.19, 22.294], [1.187, 3.777, 23.387], [8.185, 2.305, 22.006], [6.47, 0.608, 20.097], [2.938, 6.443, 22.289], [8.192, 4.741, 19.659], [4.696, 10.282, 21.806], [10.003, 8.857, 19.709], [2.938, 7.879, 23.814], [4.693, 5.033, 21.807], [4.688, 3.776, 23.389], [6.406, 3.537, 19.931], [2.713, 5.86, 15.511], [1.171, 10.154, 19.693], [8.188, 7.556, 22.003], [9.924, 3.569, 19.499], [4.87, 8.395, 18.551], [8.186, 5.03, 21.809], [8.049, 4.88, 16.331], [10.055, 7.388, 18.364], [9.944, 2.309, 17.701], [4.69, 7.557, 22.001], [9.935, 1.19, 22.292], [4.892, 3.433, 17.804], [9.915, 6.135, 20.146], [2.836, 8.899, 19.967], [6.476, 6.175, 19.833], [8.187, 10.28, 21.809], [6.416, 2.054, 18.379], [6.437, 5.067, 23.766], [7.872, 3.542, 17.907], [2.919, 3.67, 19.724], [8.34, 0.96, 18.288], [1.186, 10.282, 21.805], [6.693, 1.959, 14.477], [9.94, 7.878, 23.815], [4.545, 10.084, 19.728], [4.691, 9.027, 23.39], [1.185, 2.306, 21.998], [1.151, 4.693, 19.613], [4.779, 0.829, 18.23], [1.379, 8.697, 17.87], [1.195, 6.2, 18.232], [6.439, 6.44, 22.293], [4.688, 2.307, 22.0], [9.936, 6.442, 22.291], [6.438, 10.317, 23.768], [2.939, 10.319, 23.758], [8.668, 5.958, 17.997], [2.935, 2.629, 23.813], [6.713, 3.958, 15.124], [4.666, 4.696, 19.623], [2.92, 0.89, 20.097], [9.938, 2.628, 23.816], [9.97, 0.824, 20.252], [6.452, 6.244, 16.678], [6.809, 1.407, 16.409], [4.644, 4.892, 16.094], [9.244, 5.877, 14.868], [1.139, 4.201, 15.415], [8.504, 8.25, 13.932], [9.919, 0.648, 16.155], [6.385, 7.293, 18.259], [0.342, 3.199, 13.597], [2.39, 7.009, 14.098], [4.21, 5.898, 18.022], [4.887, 1.453, 14.408], [1.22, 3.515, 17.626], [8.712, 4.481, 12.706], [2.897, 0.648, 16.209], [1.58, 9.306, 12.427], [1.145, 9.872, 16.034], [2.942, 2.102, 18.066], [2.388, 3.356, 11.874], [8.093, 10.106, 16.384]]}, "structure_after_r2SCAN": {"cell_angstrom": [10.5, 10.5, 29.0], "elements": "Si Si Si O O O O O Si O O O O O O O O O Si O Si O O O Si O O O O O Si O Si O O Si Si O Si Si Si O O O Si O O O Si O O Si O Si Si O O O O O O O O Si O O O Si Si O Si Si Hf O O Hf Hf O Hf O O O O O O Hf O Hf O Hf Hf O O Hf Hf O O O O Hf O O Hf O O O O Hf Hf Hf O Hf O O O O O Hf O O O O O Hf O Hf Hf O Hf O O O Hf O Hf O O O O O Hf O O O O O Sm O Sm O O Ga O Ga O O O Sm O O Sm Sm O Sm", "tags": "10100011001001011011010010101011010110001111011001101101000110010101100012212221222112122222121212221112112111221111212111212122111122222121112111111111111111111111", "positions_angstrom": [[5.735, 9.293, 10.723], [5.356, 6.507, 5.8], [5.555, 1.581, 9.12], [4.18, 5.397, 5.639], [1.628, 4.806, 5.567], [1.114, 8.47, 7.734], [5.152, 2.566, 10.364], [4.844, 3.921, 12.533], [8.049, 5.33, 6.012], [6.78, 2.412, 8.464], [3.034, 2.937, 14.891], [6.089, 2.103, 5.948], [2.906, 4.525, 7.863], [7.883, 7.983, 18.096], [0.042, 10.028, 5.935], [9.587, 9.697, 12.104], [2.808, 5.491, 12.923], [6.75, 5.894, 5.206], [2.85, 5.577, 9.089], [7.059, 8.885, 11.636], [1.043, 8.726, 6.142], [5.484, 8.061, 9.726], [2.514, 9.02, 5.582], [9.442, 9.755, 8.268], [0.576, 9.998, 11.535], [4.476, 9.098, 7.486], [4.442, 9.358, 11.75], [7.927, 3.803, 6.52], [3.15, 0.645, 13.159], [8.487, 1.21, 6.717], [10.556, 5.051, 10.549], [6.968, 2.173, 12.297], [0.017, 8.71, 8.892], [10.127, 5.748, 11.936], [3.513, 2.834, 5.926], [3.459, 1.414, 14.533], [1.014, 2.629, 11.944], [0.571, 7.324, 5.481], [4.574, 1.642, 6.299], [4.758, 7.742, 8.32], [6.022, 3.301, 11.518], [0.84, 1.068, 11.622], [5.92, 0.164, 9.899], [7.045, 4.495, 11.302], [0.358, 5.767, 5.92], [10.511, 3.432, 10.949], [0.815, 9.295, 10.148], [5.62, 6.753, 7.382], [9.351, 6.058, 8.446], [1.409, 5.578, 9.871], [9.244, 4.951, 9.586], [4.083, 9.208, 5.905], [3.799, 5.155, 10.389], [9.837, 6.973, 14.572], [9.804, 0.37, 7.139], [9.686, 7.393, 9.31], [4.896, 7.964, 5.18], [0.142, 5.61, 7.541], [4.504, 1.344, 7.904], [7.635, -0.375, 13.834], [9.701, 7.56, 16.117], [0.369, 1.413, 7.844], [4.37, 0.25, 5.481], [3.466, 4.485, 11.833], [9.456, 5.36, 5.185], [3.418, 8.546, 14.1], [3.315, 7.041, 8.486], [3.246, 9.558, 12.805], [8.238, 9.108, 12.708], [8.207, 6.273, 7.332], [3.06, 4.377, 6.24], [7.349, 2.369, 6.928], [3.194, 6.574, 18.046], [10.172, 4.208, 23.408], [6.676, 7.015, 23.464], [8.59, 9.391, 19.439], [1.426, 8.166, 23.033], [10.174, 9.458, 23.409], [8.423, 2.915, 23.037], [9.882, 2.98, 15.883], [1.424, 6.696, 21.642], [1.423, 4.172, 21.45], [3.173, 4.208, 23.404], [0.915, 7.227, 14.341], [3.082, 5.414, 19.753], [3.174, 0.332, 21.934], [1.196, 0.109, 17.774], [8.426, 8.165, 23.037], [6.671, 1.765, 23.464], [6.673, 0.329, 21.939], [1.424, 2.916, 23.032], [8.422, 1.444, 21.651], [6.689, -0.18, 19.772], [3.175, 5.582, 21.934], [8.435, 3.963, 19.344], [4.932, 9.421, 21.451], [10.222, 8.076, 19.438], [3.175, 7.018, 23.459], [4.93, 4.172, 21.452], [4.924, 2.916, 23.034], [6.656, 2.745, 19.636], [3.21, 5.943, 15.658], [1.412, 9.316, 19.327], [8.425, 6.695, 21.648], [10.119, 2.794, 19.189], [5.117, 7.582, 18.152], [8.423, 4.169, 21.454], [8.31, 4.271, 16.093], [10.282, 6.686, 18.051], [10.168, 1.608, 17.353], [4.927, 6.696, 21.646], [10.172, 0.33, 21.937], [5.141, 2.665, 17.497], [10.212, 5.347, 19.803], [3.081, 8.074, 19.473], [6.693, 5.394, 19.542], [8.423, 9.42, 21.454], [6.636, 1.323, 18.063], [6.674, 4.206, 23.411], [8.06, 2.872, 17.581], [3.162, 2.9, 19.469], [8.551, 0.256, 17.98], [1.422, 9.421, 21.45], [6.901, 1.511, 14.191], [10.177, 7.017, 23.46], [4.786, 9.238, 19.349], [4.928, 8.166, 23.035], [1.422, 1.445, 21.643], [1.393, 3.942, 19.24], [5.064, -0.025, 17.832], [1.527, 7.948, 17.532], [1.333, 5.393, 17.727], [6.676, 5.579, 21.938], [4.925, 1.446, 21.645], [10.173, 5.581, 21.936], [6.675, 9.456, 23.413], [3.176, 9.458, 23.403], [8.823, 5.315, 17.767], [3.172, 1.768, 23.458], [7.166, 3.498, 14.66], [4.911, 3.897, 19.291], [3.165, 0.044, 19.755], [10.174, 1.767, 23.462], [10.224, 0.031, 19.903], [6.71, 5.61, 16.341], [7.083, 0.897, 16.092], [4.919, 4.269, 15.628], [9.464, 5.386, 14.68], [1.217, 4.11, 15.26], [8.717, 7.85, 13.731], [10.028, 0.09, 15.784], [6.648, 6.526, 17.972], [0.444, 3.027, 13.409], [2.755, 6.826, 14.102], [4.522, 5.064, 17.71], [5.048, 1.588, 14.516], [1.43, 2.795, 17.404], [8.76, 4.139, 12.561], [2.867, 0.467, 15.691], [1.681, 9.253, 12.482], [1.334, 9.331, 15.71], [3.189, 1.35, 17.8], [2.499, 3.192, 11.689], [8.172, 9.426, 16.031]]}, "notes_on_the_results": {"known_limit": "Where our DFT code holds a lanthanide's 4f shell in the core, it uses pslibrary's PAW files with an added f projector. That projector was set by agreement with VASP, so a repeat in VASP isn't wholly independent. "}, "run_times": ["melt and quench of 2 cells with the learned potential PET-MAD, 64 runs (164 atoms): 3,313 to 5,301 s each on 4 vCPUs (AMD EPYC, Intel Xeon).", "r²SCAN relaxation in our DFT code, 128 runs (164 atoms): 157 to 1,051 s each on 16 vCPUs (AMD EPYC, Intel Xeon).", "HSE06 single point in our DFT code, 4 runs (164 atoms): 526 to 1,251 s each on 16 vCPUs (AMD EPYC, Intel Xeon)."]}